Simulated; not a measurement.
{"material": "amorphous Hf₅₀Lu₅₀ oxide", "nominal_atomic_percent": {"Hf": 18.18, "Lu": 18.18, "O": 63.64}, "how_its_cells_were_made": "The learned potential PET-MAD-S 1.6 cooled 6 melts of about 99 atoms (starting temperature 4300 to 4500 K) at 98 to 290 K/ps, with its pressure corrected to DFT's, to 45% of their starting temperature, and then to 300 K in a few ps. VASP, in r²SCAN+rVV10 without spin, then relaxed each glass's atoms and volume at 0 K. Springs kept the hot anions from pairing. So fast a quench leaves more disorder than a real glass has, and the composition may really crystallise or unmix.", "cell": "Number 2 of 6. One cell's values scatter about the glass's.", "atoms_in_the_cell": {"Hf": 18, "Lu": 18, "O": 63}, "structure": {"method": "A learned potential's quench, last relaxed in r²SCAN+rVV10 by our DFT code.", "cubic_cell_side_angstrom": 11.127, "positions_angstrom": {"Hf": [[8.3, 6.26, 2.27], [1.86, 6.66, 7.73], [0.42, 7.15, 1.7], [5.91, 10.98, 7.78], [9.96, 4.61, 7.49], [10.37, 7.64, 9.49], [4.84, 7.42, 6.86], [7.46, 5.15, 5.34], [5.81, 8.07, 3.39], [8.58, 9.19, 1.03], [0.2, 9.52, 6.69], [7.36, 2.85, 8.45], [5.8, 3.76, 0.02], [0.57, 10.79, 0.36], [3.26, 1.08, 10.32], [5.52, 0.59, 2.18], [1.89, 4.72, 10.45], [9.04, 10.64, 8.74]], "Lu": [[2.72, 9.31, 9.46], [5.03, 2.02, 5.26], [2.74, 7.04, 4.4], [3.54, 5.19, 1.95], [10.68, 6.88, 4.99], [10.97, 1.42, 5.58], [2.23, 1.8, 2.45], [4.14, 3.48, 8.36], [7.93, 8.23, 6.58], [10.8, 10.04, 3.53], [0.31, 1.98, 9.08], [10.98, 3.97, 2.52], [7.18, 3.32, 2.81], [3.01, 9.51, 2.18], [1.96, 4.07, 5.62], [7.56, 10.93, 4.88], [9.29, 4.35, 10.77], [8.42, 1.27, 0.48]], "O": [[7.24, 8.87, 4.63], [2.08, 9.3, 0.33], [1.55, 11.09, 9.53], [3.98, 7.37, 2.58], [0.22, 3.04, 7.01], [0.46, 5.89, 3.39], [7.92, 10.53, 6.98], [9.47, 3.11, 8.79], [5.33, 4.11, 1.98], [10.7, 8.37, 0.2], [1.88, 6.25, 0.77], [9.08, 6.25, 6.2], [1.46, 1.39, 0.4], [3.51, 7.71, 8.36], [0.92, 10.76, 5.31], [5.55, 0.01, 5.87], [0.79, 6.32, 9.5], [4.87, 2.23, 10.13], [3.44, 2.89, 6.39], [1.33, 8.37, 3.1], [9.96, 10.64, 1.55], [0.18, 3.72, 10.44], [9.64, 7.98, 2.62], [4.52, 8.12, 5.06], [10.09, 0.53, 10.24], [1.3, 7.91, 5.96], [0.85, 2.7, 4.08], [6.8, 6.27, 3.7], [9.65, 8.75, 7.9], [0.46, 5.56, 6.53], [10.58, 0.22, 7.54], [7.5, 5.03, 0.94], [6.02, 8.9, 7.61], [3.82, 0.38, 1.03], [2.59, 4.96, 8.5], [5.1, 9.84, 2.78], [6.3, 3.69, 4.79], [9.99, 8.9, 5.34], [0.92, 8.57, 8.46], [6.1, 4.31, 8.97], [7.67, 2.98, 10.43], [3.94, 4.64, 10.88], [1.86, 3.75, 1.57], [8.62, 9.16, 10.14], [3.29, 6.09, 6.32], [2.94, 4.99, 3.97], [1.33, 10.93, 2.4], [6.72, 1.33, 3.68], [9.39, 5.89, 9.09], [4.22, 10.83, 9.03], [8.25, 3.8, 6.74], [7.16, 7.89, 1.69], [6.47, 2.06, 1.17], [8.85, 4.78, 3.7], [2.39, 2.63, 9.38], [9.31, 2.86, 1.58], [6.5, 6.43, 6.56], [4.07, 1.47, 3.41], [9.54, 0.49, 4.4], [7.31, 10.69, 1.32], [10.1, 5.7, 1.22], [7.45, 0.7, 9.12], [5.82, 1.99, 7.46]]}}, "density": {"method": "The volume that VASP's r²SCAN+rVV10 gave after the learned potential's quench.", "known_error": "It was 4% from the measured density (root mean square) in 45 oxide glasses and dense films.", "g_per_cm3": 8.88}, "thermal_conductivity": {"method": "Calculated by the harmonic theory of Allen and Feldman, in r²SCAN+rVV10 without spin, by our plane-wave PAW DFT code. That relaxed the cell's atoms again at its volume, to 0.003 eV/Å, and found its force constants by perturbation theory, at 500 eV and Γ. They were interpolated to 4×4×4 wavevectors, with the long-ranged forces of the Born charges. A mode's diffusivity sums its couplings to the others by the heat flux, and we gave that sum's delta function a Gaussian's standard deviation of 1.1 meV, which is four spacings of the lower half of the modes. The modes have Bose–Einstein statistics, and the structure is frozen at every temperature. Anharmonicity, the long free paths of sound waves, any electrons' heat and a film's interfaces are left out.", "known_error": "It usually reads low, and it failed its check on films. For about 55 bulk oxide glasses at room temperature, it gave a median 0.8 of the measured value, and 0.65 to 1.1 for eight in ten. About a quarter of those were measured as diffusivities, which we multiplied by our own heat capacities. For 19 oxide and nitride films the median was 0.8 too, but that range was 0.5 to 1.6, and it predicted the changes between one laboratory's films no better than assuming none. In–Zn and In–Ga–Zn oxides read 0.45 to 0.75, and no oxide of Hf or Zr could be checked. Other temperatures are nearly unchecked, and the cold values can be much lower still, as Si₃N₄'s was at 100 K.", "at_300_k_w_per_m_k": 0.722, "along_x_y_and_z_at_300_k_w_per_m_k": [0.728, 0.721, 0.718], "by_temperature_w_per_m_k": {"100 K": 0.371, "150 K": 0.502, "200 K": 0.601, "250 K": 0.672, "300 K": 0.722, "400 K": 0.784, "500 K": 0.818, "600 K": 0.838}}, "dielectric_response": {"method": "Perturbation theory in r²SCAN+rVV10 by our DFT code, on a shifted 2×2×2 mesh, with the ions' part from the harmonic modes at Γ. One soft mode can dominate that part in a cell.", "known_error": "These weren't themselves checked against measurements. In 356 oxide cells both constants were a median 2% above those of a method in VASP, whose static constant erred by about 25% against measured oxides. That one was 1.6 to 1.8 times too high for five of nine films with much La or Zr, and only 0.4 to 0.6 of the four highest measured constants, those of Nb₂O₅, SrTa₂O₆, LaLuO₃ and a bismuth borate.", "electronic_dielectric_constant": 3.9, "static_dielectric_constant": 14.3, "mean_born_charges_e": {"Hf": 4.71, "Lu": 3.58, "O": -2.37}}, "notes_on_the_results": {"remarks": ["1 of the 6 melts showed Bragg peaks at first, and ended amorphous only when cooled again, faster."]}, "run_times": ["r²SCAN+rVV10 relaxation, perturbation theory with a field and Allen–Feldman sums in our DFT code (99 atoms): 951 s on 16 vCPUs (AMD EPYC)."]}